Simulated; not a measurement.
{"formula": "Ti5Ir6Zn", "space_group": "Immm", "property": "Bader charges", "method": {"name": "r²SCAN, with Bader's analysis of the density", "program": "our DFT code", "known_error": "In our tests on over 100 crystals, our DFT code's and VASP's mean charges of an element differed by 0.01 e in the median, and by about 0.3 e at most, in perchlorates, where our DFT code's match a calculation with all the electrons."}, "notes": ["Sites are numbered by element in the order of the structure's list, and are given only where an element's atoms differ by 0.05 e or more.", "A Bader charge is not an oxidation state: in a salt it's usually smaller, and in an alloy it also counts how the atoms share the space.", "Our own script averages the atoms' charges, and gives any maximum of the density on a bond between two like atoms of a non-metal or metalloid to those atoms.", "Electrons between the atoms, as in an electride, count as an atom's unless the density has a maximum there.", "The values leave out spin–orbit coupling."], "values": {"mean_charges_e": {"Ti": 1.57, "Ir": -1.38, "Zn": 0.44}, "charges_of_unlike_sites_e": {"Ti1": 1.53, "Ti2": 1.59, "Ti3": 1.57, "Ir1": -1.35, "Ir2": -1.4}, "mean_basin_volumes_Å3": {"Ti": 8.8, "Ir": 20.2, "Zn": 10.5}}, "structure": {"cell": {"a": 4.148, "b": 6.809, "c": 12.435}, "sites": [["Ti", "2a", 0, 0, 0], ["Ti", "4i", 0, 0, 0.3353], ["Ti", "4j", 0.5, 0, 0.1627], ["Ir", "4h", 0, 0.2462, 0.5], ["Ir", "8l", 0, 0.2536, 0.1681], ["Zn", "2d", 0.5, 0, 0.5]], "relaxed_in": "r²SCAN", "starting_structure": "a calculated one from the Alexandria database"}, "ground_state": {"method": "r²SCAN", "program": "our DFT code", "energy_above_hull_meV_per_atom": 24, "magnetic_order": "none"}, "run_times": {"this_property": ["Our DFT code, r²SCAN single point with Bader charges (12 atoms, 480 k-points): 45 s on 4 vCPUs (AMD EPYC)."]}}